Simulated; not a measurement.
{"formula": "Au3SbS3", "space_group": "R3c", "property": "band gap under pressure", "method": {"name": "r²SCAN, from cells of slightly less and more volume with the shape and atoms relaxed, at 0 K", "program": "dft", "known_error": "In our tests of r²SCAN on nine mostly stiff crystals without moments, the gap's dE/d ln V was on average 1.0 eV from the measured one and its dE/dP 7 meV per GPa, though a soft crystal's error per GPa can be many times that."}, "notes": ["The slopes leave out spin–orbit coupling, which can change them.", "The remaining notes are on the crystal's structure and ground state.", "The gap in r²SCAN is typically 20 to 30% too narrow, by our tests."], "caution": "The crystal's structure or ground state is in some doubt; see the notes after the results.", "values": {"gap_slope_with_pressure_meV_per_GPa": -149, "gap_slope_with_log_volume_eV": 4.71, "least_direct_gap_slope_with_log_volume_eV": 3.79, "hydrostatic_bulk_modulus_GPa": 31.5}, "structure": {"cell": {"a": 10.952, "c": 9.267}, "sites": [["Au", "18b", 0.0628, 0.281, 0], ["Sb", "6a", 0, 0, 0.3147], ["S", "18b", 0.2102, 0.4445, 0.831]], "relaxed_in": "r²SCAN", "starting_structure": "a guess, made by putting other elements into another crystal's structure, and relaxing or resizing it with learned potentials"}, "ground_state": {"method": "r²SCAN", "program": "dft", "energy_above_hull_meV_per_atom": 3, "band_gap_eV": 1.54, "band_gap_with_spin_orbit_eV": 1.45, "magnetic_order": "none"}, "notes_on_the_results": {"notes": ["With 2% less and more volume (steps of 0.02 in ln V), and the shape and atoms relaxed, the pressure changes by +0.67 and −0.59 GPa, which is a bulk modulus of 31.5 GPa. Each 1% of volume changes a by 0.42% and c by 0.16%.", "The r²SCAN gap changes by −98 meV when squeezed and by +91 meV when stretched, so dE/d ln V is 4.71 eV and dE/dP is −149.4 meV per GPa.", "The least direct gap changes by −78 meV when squeezed and by +73 meV when stretched, so its dE/d ln V is 3.79 eV and its dE/dP is −120.1 meV per GPa.", "The remaining notes are on the crystal's structure and ground state.", "Learned potentials relaxed some other structures of this formula and put them higher, and DFT didn't calculate them, so one may still be lower."]}, "run_times": {"this_property": ["r²SCAN relaxation in a fixed cell, 5 runs (14 atoms, 144 k-points): from 11 s (1 step) to 25 s (4 steps) on 16 vCPUs (AMD EPYC), summing to 92 s.", "r²SCAN single point with band energies, 3 runs (14 atoms): from 19 s (28 k-points, bands at 16 k-points) to 29 s (54 k-points, bands at 26 k-points) on 4 vCPUs (AMD EPYC), summing to 71 s.", "Together these used 29 vCPU-minutes."]}}